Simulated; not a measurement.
{"formula": "SrSn3Se4", "space_group": "Cmmm", "property": "relaxed structure and formation energy", "method": {"name": "r²SCAN+rVV10", "program": "dft"}, "notes": ["A learned potential took the relaxation's first steps, and DFT finished it. No distortion of lower symmetry was looked for, except any that an order of spins or orbitals brings, so the crystal may be unstable against one.", "The values with spin–orbit coupling rest on a further run, with no atom moved. All the others leave it out.", "The hull is built from a list of measured and predicted phases of these elements, in the same method. Most of those were relaxed by a learned potential and then loosely by DFT, which in a few left the potential's cell as it was.", "A label such as Sn1 counts that element's sites, in the structure's order.", "The formation energy is relative to fcc Sr (ferromagnetic in r²SCAN+rVV10, unlike the real metal; the moments lower that metal by about 8 meV per Sr atom), grey Sn and trigonal Se.", "Its two gaps alone don't show whether spin–orbit coupling has inverted the bands."], "caution": "Some of these results are doubtful; see the notes after them.", "values": {"formation_energy_eV_per_atom": -0.893, "energy_above_hull_meV_per_atom": 63, "cohesive_energy_eV_per_atom": 3.79, "band_gap_eV": 0.0, "states_at_fermi_level_per_eV_per_atom": 0.002, "unenhanced_sommerfeld_coefficient_mJ_per_K2_per_mol_of_atoms": 0.005, "density_g_per_cm3": 5.63, "volume_Å3_per_atom": 27.99, "magnetic_order": "none", "formation_energy_with_spin_orbit_eV_per_atom": -0.884, "band_gap_with_spin_orbit_eV": 0.09, "dimensions_of_bonding": 3, "is_polar": false, "nearest_neighbours_Å": {"Sn–Se": 3.01, "Sr–Se": 3.06}, "neighbours": {"Sr": "6 Se at 3.06 Å [SrSe₆ octahedron]", "Sn1": "6 Se at 3.01 Å [SnSe₆ octahedron]", "Sn2": "6 Se at 3.04 Å [SnSe₆ octahedron]", "Se1": "4 Sn (2 at 3.01 and 2 at 3.04 Å) and 2 Sr at 3.06 Å", "Se2": "5 Sn (1 at 3.01 and 4 at 3.04 Å) and 1 Sr at 3.06 Å"}, "lowest_mixture_of_other_formulas": [{"formula": "SnSe", "space_group": "Pnma", "share_of_atoms": 0.75, "formation_energy_eV_per_atom": -0.478, "structure_is_from": "the Materials Project"}, {"formula": "SrSe", "space_group": "Fm-3m", "share_of_atoms": 0.25, "formation_energy_eV_per_atom": -2.388, "structure_is_from": "the Materials Project"}], "energy_above_that_mixture_meV_per_atom": 63}, "structure": {"cell": {"a": 8.596, "b": 12.148, "c": 4.289}, "sites": [["Sr", "2a", 0, 0, 0], ["Sn", "2b", 0.5, 0, 0], ["Sn", "4f", 0.25, 0.25, 0.5], ["Se", "4h", 0.2542, 0, 0.5], ["Se", "4i", 0, 0.2523, 0]], "relaxed_in": "r²SCAN+rVV10", "before_relaxation": {"source": "a calculated one from the Alexandria database", "space_group": "Cmmm", "cell": {"a": 8.688, "b": 12.272, "c": 4.335}, "sites": [["Sr", "2a", 0, 0, 0], ["Sn", "2b", 0.5, 0, 0], ["Sn", "4f", 0.25, 0.25, 0.5], ["Se", "4h", 0.2542, 0, 0.5], ["Se", "4i", 0, 0.2522, 0]]}}, "notes_on_the_results": {"notes": ["The states at the Fermi level are averaged over about 0.1 eV. The mesh of k-points doesn't resolve so few, so they and the Sommerfeld coefficient are only rough.", "Through its 6 Se, Sr shares edges with 2 Sr and 10 Sn, and corners with 6 Sn. Through its 6 Se, Sn1 shares edges with 2 Sr and 10 Sn, and corners with 6 Sr. Through its 6 Se, Sn2 shares edges with 4 Sr and 8 Sn, and corners with 6 Sn (Sn–Se–Sn 179°).", "Another structure of this formula, one from OQMD in space group Pm, lies 32 meV per atom below the crystal. That structure has a formation energy of −0.925 eV per atom and 27.7 Å³ per atom, and is listed with 8 atoms in its primitive cell. On its own mesh of k-points, that structure's gap is 1.0 eV in r²SCAN+rVV10 (a full calculation, which looks between those k-points, may find it up to 1 eV narrower, or closed).", "No moments survive from a start with parallel spins.", "It has no gap, as the valence and conduction bands overlap, by at least 0.03 eV.", "Its bands, in r²SCAN+rVV10, touch or overlap only slightly, and that functional can close a real gap."], "on_the_method": {"known_error": "On compounds with a large volume per atom in our tests, it missed measured formation enthalpies by 0.06 eV per atom and volumes by 1.7% on average. Its competing phases and elements may have used any of our builds. Put on one zero, their energies agreed within 0.13 meV per atom in nine of ten, but about one magnetic run in fifty ended in another state."}}, "run_times": {"relaxation_and_ground_state": ["The learned potential PET-MAD, first guess at the structure, which DFT may not use (8 atoms): 11 s on 4 vCPUs (Intel Xeon).", "r²SCAN+rVV10 single point, 4 runs (8 atoms): from 9 s (54 k-points, spin-polarised) to 21 s (384 k-points) on 4 vCPUs (AMD EPYC), summing to 55 s.", "r²SCAN+rVV10 relaxation (8 atoms, 180 k-points, 5 steps): 11 s on 16 vCPUs (AMD EPYC).", "r²SCAN+rVV10 single point with band energies, 2 runs (8 atoms, 224 k-points): 11 s (bands at 168 k-points) and 14 s (bands at 522 k-points) on 16 vCPUs (AMD EPYC).", "r²SCAN+rVV10 single point with band energies, 3 runs (8 atoms, 224 k-points): from 14 s (bands at 7 k-points) to 18 s (bands at 27 k-points) on 4 vCPUs (AMD EPYC), summing to 47 s.", "r²SCAN+rVV10 single point with density of states (8 atoms, 105 k-points, 840-point k-mesh for the density of states): 12 s on 16 vCPUs (AMD EPYC).", "r²SCAN+rVV10+SOC single point with density of states (8 atoms, 105 k-points, 840-point k-mesh for the density of states): 1.9 min on 16 vCPUs (AMD EPYC).", "r²SCAN+rVV10+SOC single point with band energies, 2 runs (8 atoms, 105 k-points): 12 s (bands at 12 k-points) and 44 s (with a search for the band edges over many further k-points) on 16 vCPUs (AMD EPYC).", "Together these used 65 vCPU-minutes."]}}